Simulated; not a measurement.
{"formula": "MoBr3", "space_group": "P6_3/mcm", "property": "relaxed structure and formation energy", "method": {"name": "r²SCAN+U+rVV10 (U = 2.7 eV on Mo)", "program": "dft", "known_error": "On oxides and halides with a U in our tests, it missed measured formation enthalpies by 0.03 eV per atom and volumes by 2% on average. Its competing phases and elements may have used any of our builds. Put on one zero, their energies agreed within 0.13 meV per atom in nine of ten, but about one magnetic run in fifty ended in another state."}, "notes": ["The hull is built from a list of measured and predicted phases of these elements, in the same method. Most of those were relaxed by a learned potential and then loosely by DFT, which in a few left the potential's cell as it was.", "The energies of the metals with a U, and of O₂, F₂ and Cl₂, each have a shift that is fitted to measured formation enthalpies.", "The formation energy is relative to Mo's fitted energy and solid Br₂.", "A real form can lie above another if it is made at high pressure or temperature. DFT can also misrank two forms, as r²SCAN puts rutile above anatase, and hcp Co above bcc.", "r²SCAN+U+rVV10 can choose the wrong magnetic order, or give one to a crystal that really has none."], "caution": "Some of these results are doubtful; see the notes after them.", "structure": {"cell": {"a": 6.557, "c": 6.422}, "sites": [["Mo", "2b", 0, 0, 0], ["Br", "6g", 0.3158, 0, 0.25]], "relaxed_in": "r²SCAN+U+rVV10 (U = 2.7 eV on Mo)", "before_relaxation": {"source": "a calculated one from the Materials Project", "space_group": "P6_3/mcm", "cell": {"a": 7.526, "c": 6.047}, "sites": [["Mo", "2b", 0, 0, 0], ["Br", "6g", 0.2813, 0, 0.25]]}}, "values": {"formation_energy_eV_per_atom": -0.864, "energy_above_hull_meV_per_atom": 31, "band_gap_eV": 3.14, "gap_is_direct": false, "least_direct_gap_eV": 3.32, "density_g_per_cm3": 4.66, "volume_Å3_per_atom": 29.89, "magnetic_order": "antiferromagnetic", "kind_of_order_is_decided_in_this_method": true, "net_moment_μB_per_formula_unit": 0.0, "dimensions_of_bonding": 1, "is_polar": false, "nearest_neighbours_Å": {"Mo–Br": 2.62}, "neighbours": {"Mo": "6 Br at 2.62 Å and 2 Mo at 3.21 Å [MoBr₆ octahedron, angles 86 to 94°]", "Br": "2 Mo at 2.62 Å (76° apart)"}, "lowest_mixture_of_other_formulas": [{"formula": "MoBr4", "space_group": "P2/c", "share_of_atoms": 0.938, "formation_energy_eV_per_atom": -0.636, "structure_is_by_analogy": true}, {"formula": "Mo", "share_of_atoms": 0.062}], "energy_above_that_mixture_meV_per_atom": -269}, "measured": ["Measured at 298 K, in space group Pmmn: a = 6.077 Å, b = 11.442 Å and c = 6.605 Å (Merlino et al., Chemistry of Materials, 2004; COD 4000455). The relaxed volume is 4.1% larger. The relaxed crystal is more symmetric than the measured one: its cell's shape differs by strains of up to 4.2%, and its atoms are displaced by up to 0.09 Å. The measured crystal has twice as many atoms in its primitive cell.", "Measurements find no magnetic order, at 5 K, by inelastic neutron scattering, on a powder, for the crystal whose published structure has space group Pmmn (with a spin-singlet ground state; Teeter et al., arXiv:2510.12613, 2025).", "Measured: density 4.89 g/cm³ (hexagonal, 298 K).", "Measured on MoBr3 (phase not stated): formation enthalpy -284 kJ/mol, or -0.736 eV/atom (298 K).", "Measured on MoBr3 (phase not stated): formation enthalpy -284 kJ/mol (298 K).", "Measured on MoBr3 (Pmmn): volume 28.70 Å³/atom (298 K, diffraction)."], "notes_on_the_results": {"notes": ["DFT reaches this structure both by itself and after a learned potential has taken the relaxation's first steps. No distortion of lower symmetry was looked for, except any that an order of spins or orbitals brings, so the crystal may be unstable against one.", "The crystal's relaxation moved far from the starting structure.", "Through its 6 Br, Mo shares faces with 2 Mo.", "The strongest bonds, judged by their lengths, form chains, and the shortest contact between those is Br–Br at 3.89 Å.", "The crystal lies 31 meV per atom above another structure of this formula, one built by analogy with a form of CrBr₃, in space group R-3. That structure has a formation energy of −0.895 eV per atom and 29.1 Å³ per atom, and is listed with 8 atoms in its primitive cell. On its own mesh of k-points, that structure's gap is 2.9 eV in r²SCAN+U+rVV10 (a full calculation may find another magnetic order, and a gap that differs by about 1 eV).", "The relaxed crystal is itself among the listed phases, one from the Materials Project, and the Materials Project or the COD lists a sample in its space group.", "The lowest calculated mixture of competing phases rests on the fitted energy of Mo, with which that metal's compounds are usually off by 0.1 eV for each of its atoms, and seldom by over 0.3. Alloys and other metal-rich compounds of Mo are left out in r²SCAN+U+rVV10, and one of them might lower the mixture.", "Occupations of the d shells' natural orbitals, out of 1 for each spin, with U = 2.7 eV on Mo: Mo, majority 0.99 × 2, 0.96, 0.40 × 2 and minority 0.31 × 2, 0.13, 0.09 × 2.", "The band gap is indirect, from A to Γ. The least direct gap lies at a point near k = (0.1, 0.05, 0.05). Here k is in the reciprocal axes of the conventional cell.", "A U works against bonds between atoms of Mo or W, and favours moments in their place. In our tests the U stretched the Mo–Mo pairs of four halides 0.6 to 0.7 Å beyond their measured lengths, which r²SCAN alone missed by 0.2 to 0.3. It stretched two other crystals' by 0.2, and left several as they were. In this crystal, atoms of Mo or W have moments, and their polyhedra share edges or faces. Not all such neighbours really bond. But if these do, their moments, their couplings and the gap may be false, and a form with shorter bonds may be more stable.", "The gap in r²SCAN+U+rVV10 may be too narrow, but a U on Mo or W can also open a gap in a crystal that is really a metal."]}, "run_times": {"relaxation_and_ground_state": ["r²SCAN+U+rVV10 single point, 16 runs (spin-polarised): from 7 s (8 atoms, 4×4×4 k-mesh, light settings) to 25 s (8 atoms, 6×6×6 k-mesh, light settings) on 4 vCPUs (AMD EPYC), summing to 3.9 min.", "r²SCAN+U+rVV10 single point, 4 runs (spin-polarised, light settings): from 11 s to 12 s (both of those: 16 atoms, 108 k-points) on 16 vCPUs (AMD EPYC), summing to 46 s.", "r²SCAN+U+rVV10 relaxation, 3 runs (8 atoms, spin-polarised): from 12 s (3×3×3 k-mesh, 2 steps) to 19 s (4×4×4 k-mesh, 7 steps) on 4 vCPUs (AMD EPYC), summing to 49 s.", "r²SCAN+U+rVV10 relaxation, 3 runs (8 atoms, spin-polarised): from 10 s (4×4×4 k-mesh, 7 steps) to 12 s (6×6×6 k-mesh, 2 steps) on 16 vCPUs (AMD EPYC), summing to 33 s.", "r²SCAN+U+rVV10 search for the lowest filling of the orbitals (8 atoms, 12 k-points, spin-polarised, light settings): 26 s on 4 vCPUs (AMD EPYC).", "r²SCAN+U+rVV10 single point (8 atoms, 4×4×4 k-mesh, light settings): 7 s on 4 vCPUs (AMD EPYC).", "r²SCAN+U+rVV10 single point with band energies, 4 runs (8 atoms, 6×6×6 k-mesh, spin-polarised): from 8 s (bands at 30 k-points) to 10 s (bands at 11 k-points) on 16 vCPUs (AMD EPYC), summing to 38 s.", "Together these used 52 vCPU-minutes."]}}